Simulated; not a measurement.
{"formula": "Pd3AuB", "space_group": "Pm-3m", "property": "plasma frequency and Fermi velocity", "method": {"name": "r²SCAN", "program": "The DFT code and BoltzTraP2 26.3.1", "known_error": "In our tests on 28 metals, its plasma frequencies missed the measured ones by 13% in the median and were mostly too high, most of all in the magnets Fe and FeSn, at 1.7 and 2.6 times the measured."}, "notes": ["BoltzTraP2 interpolated the bands from 650 irreducible k-points. The sums over the Fermi surface are at 300 K, without spin–orbit coupling. The plasma frequency is Drude's, unscreened. All electrons are taken to have one mean free path λ, which isn't calculated. Correlations that make electrons heavier are left out."], "values": {"plasma_frequency_eV": 2.77, "rms_fermi_velocity_1e5_m_per_s": 7.08, "resistivity_times_mean_free_path_1e-16_ohm_m2": 46.8}, "structure": {"cell": {"a": 4.162}, "sites": [["Pd", "3c", 0, 0.5, 0.5], ["Au", "1a", 0, 0, 0], ["B", "1b", 0.5, 0.5, 0.5]], "relaxed_in": "r²SCAN", "starting_structure": "a calculated one from the Alexandria database"}, "ground_state": {"method": "r²SCAN", "program": "dft", "energy_above_hull_meV_per_atom": 82, "magnetic_order": "none"}, "notes_on_the_results": {"notes": ["On their own k-mesh, these sums have 0.084 states per eV and atom at the Fermi level.", "The remaining notes are on the crystal's structure and ground state.", "Spin–orbit coupling takes the ground state's density of states at the Fermi level from 0.09 to 0.11 per eV per atom."]}, "run_times": {"this_property": ["r²SCAN single point with band energies, 6 runs (5 atoms, 686 k-points): from 7 s (bands at 56 k-points) to 21 s (bands at 320 k-points) on 4 vCPUs (Intel Xeon), summing to 88 s.", "r²SCAN single point with band energies (5 atoms, 686 k-points, bands at 650 k-points): 7 s on 16 vCPUs (Intel Xeon).", "BoltzTraP2, band interpolation and Boltzmann transport, 4 runs (5 atoms, 4 bands): from 5 s (56 irreducible k-points) to 16 s (650 irreducible k-points) on 4 vCPUs (AMD EPYC), summing to 37 s.", "Together these used 10 vCPU-minutes."]}}